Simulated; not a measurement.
{"material": "amorphous Ge₂₆Se₇₄", "family": "selector and phase-change alloys", "design": {"base": "Se", "second": "Ge", "second_percent": 26, "third": null, "third_percent": 0, "fourth": null, "fourth_percent": 0}, "nominal_atomic_percent": {"Ge": 26.0, "Se": 74.0}, "method": "One cell of this glass, which learned potentials quenched from the melt and DFT then relaxed. One cell's values scatter about the glass's. The melts were cooled under a load, which was chosen to bring six trial glasses near their measured densities. So fast a quench leaves more disorder than a real glass has, and the composition may really crystallise or unmix. VASP then calculated the cells in r²SCAN+rVV10 at one k-point, without spin. A learned potential proposes how the ions follow a strain or a field, and directions in which it slides are pinned. That can leave one cell's modulus a fifth too high. The moduli are Voigt's averages, an upper bound. Neighbours are counted within 0.4 Å of the sum of their covalent radii but not across four-membered rings, and their means are over the atoms. The mean bond length averages each kind of bond's median. The formation energy is from the elements' crystals and molecules, with no correction. The electrons' responses are plain r²SCAN's. The spectrum is of independent electrons on a finer mesh, with the empty bands raised by HSE06's shift. Tauc's line is fitted where α is 100,000 to 400,000 per cm. The index is at 1550 nm, from that spectrum alone. The index leaves out the defects' absorption, below the Tauc gap or under 0.25 eV in r²SCAN. A nearly gapless cell's index can be a fifth from the others'.", "check_against_measurements": {"summary": "Against measurements on chalcogenide films and glasses, this method's mean error, and its root-mean-square error in a change, were: density 3% low and 4% (32 cases, and 1 with no value); Young's modulus 14% low and 20% (32 cases); index 7% high and 11% (18 cases); dielectric constant κ 4% high and 24% (8 cases, and 2 with no value); Tauc gap 22% low and 29% (27 cases). Over amorphous materials of all sorts, they were 1% high and 2% for 50 bond lengths, and 1% high and 13% for 53 coordination numbers. Between like materials the Tauc gap did no better than predicting no change. There were too few cases to judge dielectric constant κ. No formation energy or thermal conductivity was compared.", "properties": {"density": {"bar": "met", "least_change_taken_as_resolved": "10%"}, "Young's modulus": {"bar": "missed, with an error in a change of 20%, against a bar of 13% and 44% for predicting no change", "least_change_taken_as_resolved": "22%"}, "refractive index": {"bar": "missed, with an error in a change of 11%, against a bar of 3.5% and 22% for predicting no change", "least_change_taken_as_resolved": "13%"}, "mean bond length": {"bar": "missed, with an error in a change of 2.7% among films, against a bar of 2% and 22% for predicting no change", "least_change_taken_as_resolved": "4%"}, "mean coordination number": {"bar": "missed, with an error in a change of 13% (15% among films), against a bar of 10% and 69% for predicting no change", "least_change_taken_as_resolved": "17%"}}, "failed": {"Tauc gap, between like materials": "an error in a change of 29%, against a bar of 9% and 24% for predicting no change"}}, "atoms_in_the_cell": {"Ge": 26, "Se": 74}, "density_g_per_cm3": 4.157, "youngs_modulus_gpa": 15.234, "mean_coordination": 2.52, "mean_bond_length_angstrom": 2.377, "formation_energy_ev_per_atom": -0.152, "bulk_modulus_gpa": 11.278, "shear_modulus_gpa": 5.975, "failures": [], "structure_from_the_learned_potential": {"cubic_cell_side_angstrom": 14.496, "positions_angstrom": {"Ge": [[10.33, 11.172, 6.485], [8.933, 6.084, 8.879], [3.46, 10.334, 8.081], [12.224, 1.307, 11.475], [5.859, 1.648, 4.753], [7.828, 13.252, 4.133], [0.705, 9.074, 12.029], [2.906, 1.698, 13.063], [2.637, 7.626, 1.888], [7.864, 12.105, 12.91], [0.052, 6.091, 3.851], [8.219, 4.372, 3.223], [13.628, 3.342, 2.788], [10.578, 4.362, 11.466], [4.892, 13.505, 13.954], [2.962, 4.624, 12.228], [7.418, 6.481, 5.773], [11.525, 12.835, 3.42], [12.364, 9.859, 11.374], [0.598, 0.529, 10.562], [1.701, 11.954, 5.488], [6.206, 8.287, 8.683], [0.276, 14.368, 3.281], [9.638, 9.771, 13.659], [3.143, 7.561, 10.183], [10.968, 2.637, 0.179]], "Se": [[4.055, 2.715, 11.27], [9.617, 7.245, 5.291], [5.474, 1.419, 7.147], [10.18, 13.53, 6.949], [12.271, 0.853, 13.779], [5.501, 10.459, 9.261], [11.859, 10.251, 8.0], [7.92, 13.788, 6.453], [3.61, 5.584, 1.134], [7.006, 13.087, 0.382], [10.212, 2.15, 10.666], [13.981, 10.988, 12.745], [3.73, 11.172, 2.082], [7.388, 10.8, 4.214], [12.939, 7.724, 4.493], [0.392, 7.271, 13.554], [11.389, 2.559, 2.531], [11.108, 8.263, 12.608], [7.827, 9.251, 2.384], [4.231, 1.091, 0.415], [4.966, 13.519, 11.538], [5.648, 7.927, 6.388], [5.708, 14.074, 3.531], [13.022, 13.864, 10.385], [1.649, 5.769, 10.607], [12.491, 12.403, 1.299], [3.862, 11.084, 5.874], [8.47, 5.328, 11.103], [7.301, 13.549, 11.132], [13.936, 5.395, 1.667], [2.465, 8.18, 8.004], [4.105, 2.934, 3.848], [14.164, 9.076, 5.934], [8.105, 2.423, 4.576], [11.194, 5.871, 8.191], [8.208, 10.061, 6.399], [1.668, 14.228, 12.503], [7.547, 4.805, 7.457], [4.578, 9.014, 1.843], [10.291, 5.273, 4.097], [0.648, 8.617, 0.986], [7.877, 4.248, 0.854], [4.339, 4.426, 5.666], [14.103, 2.827, 10.828], [0.309, 12.535, 1.756], [9.546, 13.934, 2.686], [3.28, 11.789, 14.354], [12.888, 14.28, 4.727], [10.215, 12.063, 13.224], [1.435, 3.458, 13.642], [8.632, 2.153, 0.162], [0.69, 1.774, 1.939], [11.475, 4.714, 13.644], [2.091, 11.897, 9.181], [4.452, 6.012, 13.491], [14.2, 4.013, 4.993], [9.928, 9.031, 1.425], [13.642, 3.247, 8.506], [14.383, 1.254, 7.436], [10.906, 11.172, 10.042], [13.945, 8.699, 10.028], [2.212, 14.1, 4.599], [1.863, 0.857, 8.582], [8.533, 8.451, 9.002], [12.215, 5.651, 10.313], [3.66, 2.948, 7.335], [5.323, 6.638, 10.156], [11.158, 10.711, 4.329], [0.435, 11.891, 7.527], [7.419, 9.781, 12.792], [2.248, 6.939, 4.131], [0.292, 10.604, 4.133], [3.024, 9.373, 11.719], [6.496, 5.915, 3.672]]}}, "structure_relaxed_by_dft": {"cubic_cell_side_angstrom": 14.563, "positions_angstrom": {"Ge": [[10.299, 11.203, 6.521], [8.812, 5.87, 9.085], [3.562, 10.372, 8.197], [12.347, 1.178, 11.625], [6.124, 1.61, 4.571], [7.851, 13.021, 4.044], [0.595, 9.067, 12.121], [2.879, 1.764, 13.136], [2.537, 7.772, 1.893], [7.945, 12.351, 12.744], [0.047, 6.093, 3.955], [8.374, 4.586, 3.403], [13.749, 3.297, 2.844], [10.613, 4.211, 11.611], [4.999, 13.739, 13.878], [2.887, 4.702, 12.341], [7.41, 6.663, 5.924], [11.567, 12.794, 3.467], [12.326, 9.892, 11.353], [0.667, 0.477, 10.6], [1.785, 11.96, 5.568], [6.278, 8.278, 8.903], [0.302, 14.354, 3.317], [9.552, 9.821, 13.534], [3.122, 7.629, 10.347], [11.066, 2.601, 0.277]], "Se": [[3.957, 2.81, 11.311], [9.445, 7.726, 5.42], [5.694, 1.404, 6.957], [10.227, 13.605, 6.766], [12.367, 0.789, 13.947], [5.561, 10.464, 9.461], [12.001, 10.461, 8.005], [7.936, 13.794, 6.327], [3.45, 5.678, 1.198], [7.163, 13.507, 0.108], [10.339, 1.991, 10.79], [13.901, 10.958, 12.832], [3.98, 11.243, 2.006], [7.618, 10.647, 3.935], [13.03, 7.661, 4.808], [0.275, 7.263, 13.66], [11.505, 2.536, 2.615], [10.991, 8.281, 12.494], [7.433, 10.376, 1.515], [4.263, 1.184, 0.379], [4.992, 13.674, 11.451], [5.587, 7.961, 6.645], [5.874, 14.141, 3.317], [13.173, 13.84, 10.471], [1.578, 5.859, 10.721], [12.583, 12.388, 1.347], [3.943, 11.055, 5.957], [8.382, 4.893, 11.234], [7.302, 13.764, 10.944], [13.996, 5.384, 1.763], [2.473, 8.255, 8.163], [4.4, 2.956, 3.662], [14.381, 9.078, 6.056], [8.355, 2.457, 4.482], [11.009, 5.406, 8.32], [8.22, 10.254, 6.674], [1.715, 14.315, 12.588], [7.492, 4.806, 7.445], [4.585, 9.006, 1.734], [10.279, 5.582, 4.457], [0.473, 8.636, 1.005], [8.215, 4.539, 0.986], [4.415, 4.368, 5.555], [14.189, 2.762, 10.919], [0.32, 12.499, 1.812], [9.618, 13.884, 2.69], [3.433, 11.979, 14.387], [12.957, 14.303, 4.719], [10.263, 12.119, 13.236], [1.397, 3.504, 13.772], [8.676, 2.358, 0.325], [0.752, 1.724, 2.007], [11.623, 4.632, 13.728], [2.252, 12.032, 9.235], [4.408, 6.012, 13.648], [14.346, 3.964, 5.052], [9.369, 9.052, 1.18], [13.778, 3.2, 8.59], [14.414, 1.2, 7.54], [10.951, 11.289, 10.014], [13.95, 8.703, 10.078], [2.27, 14.077, 4.599], [1.882, 0.789, 8.589], [8.584, 8.21, 9.336], [12.104, 5.603, 10.377], [3.765, 2.792, 7.124], [5.297, 6.705, 10.422], [11.302, 10.68, 4.42], [0.548, 11.925, 7.632], [7.365, 10.064, 12.554], [2.241, 6.986, 4.136], [0.344, 10.617, 4.229], [2.928, 9.423, 11.901], [6.557, 6.055, 3.787]]}}, "run_times": ["melt and quench on a learned NEP in LAMMPS, and an anneal on PET-MAD-S 1.6, 6 runs (100 atoms): 993 to 1,116 s each on 4 vCPUs (AMD EPYC).", "r²SCAN+rVV10 relaxation in VASP, 6 runs (100 atoms): 371 to 2,393 s each on 16 vCPUs (AMD EPYC, Intel Xeon).", "r²SCAN response to a field in VASP, 4 runs (100 atoms): 1,391 to 3,781 s each on 16 vCPUs (AMD EPYC, Intel Xeon).", "r²SCAN+rVV10 force constants in VASP, 4 runs (100 atoms): 448 to 1,057 s each on 16 vCPUs (AMD EPYC, Intel Xeon).", "r²SCAN+rVV10 elastic constants in VASP, 6 runs (100 atoms): 624 to 1,967 s each on 16 vCPUs (AMD EPYC, Intel Xeon).", "HSE06 levels in VASP, 4 runs (100 atoms): 123 to 212 s each on 16 vCPUs (AMD EPYC, Intel Xeon).", "r²SCAN optical spectrum in VASP, 4 runs (100 atoms): 357 to 948 s each on 16 vCPUs (AMD EPYC, Intel Xeon)."]}